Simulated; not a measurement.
{"formula": "BaCuSF", "space_group": "P4/nmm", "property": "relaxed structure and ground state", "method": {"name": "r²SCAN+D3", "program": "dft", "in_general": "The crystal is relaxed with density functional theory in a plane-wave PAW code, using r²SCAN+D3, with spin. That is r²SCAN, a meta-GGA functional, with the D3(BJ) correction for dispersion forces. DFT starts from a learned potential's guess (PET-MAD or PET-OMat) where that lies near the starting structure, and from the starting structure too where the guess goes far. A few collinear magnetic orders are tried wherever a moment survives, and the relaxation keeps the starting symmetry unless such an order lowers it. All this is at 0 K, for perfectly ordered crystals, without zero-point energy, spin–orbit coupling or a Hubbard U. D3 adds an attraction between pairs of atoms, whose strength goes by their elements and their numbers of neighbours. It is used with Becke–Johnson damping and without its three-body term. D4 has one, but its pair terms differ too, since they depend on charges and have other fitted numbers. In the binding between layers, chains or molecules, that difference outweighed the triples in about half of 38 crystals that we compared. For some elements the pairs' strength can change abruptly with the number of neighbours, which put steps of up to 75 meV per atom in the energies of their measured crystals as we scaled the cells. Such steps turned up with Cr, Mn, Fe, Co, Ni, Ge, Mo, Tc, Ru, Pd, In, Sn, W, Re, Tl and Pb, though seldom with some of them."}, "structure": {"origin_choice": 2, "cell": {"a": 4.067, "c": 9.026}, "sites": [["Ba", "2c", 0.25, 0.25, 0.3204], ["Cu", "2a", 0.75, 0.25, 0], ["S", "2c", 0.25, 0.25, 0.8561], ["F", "2b", 0.75, 0.25, 0.5]], "relaxed_in": "r²SCAN+D3", "starting_structure": "a calculated one from the Materials Project", "before_relaxation": {"space_group": "P4/nmm", "origin_choice": 2, "cell": {"a": 4.13, "c": 9.106}, "sites": [["Ba", "2c", 0.25, 0.25, 0.3199], ["Cu", "2a", 0.75, 0.25, 0], ["S", "2c", 0.25, 0.25, 0.8565], ["F", "2b", 0.75, 0.25, 0.5]]}}, "values": {"volume_Å3_per_atom": 18.66, "density_g_per_cm3": 5.61, "formation_energy_eV_per_atom": -2.3, "band_gap_eV": 1.85, "least_direct_gap_eV": 1.85, "magnetic_order": "none"}, "notes_on_the_results": {"notes": ["Relaxed BaCuSF: space group P4/nmm, 8 atoms in the primitive cell, 18.66 Å³ per atom, 5.61 g/cm³", "Neighbours: Ba has 4 F at 2.60 Å and 4 S at 3.29 Å [BaF₄S₄ square antiprism]. Cu has 4 S at 2.41 Å and 4 Cu at 2.88 Å [CuS₄ tetrahedron, angles 107 to 115°]. S has 4 Cu at 2.41 Å and 4 Ba at 3.29 Å. F has 4 Ba at 2.60 Å. The shortest Ba–Cu distance is 3.53 Å.", "Formation energy: −2.300 eV per atom, from bcc Ba (space group Im-3m), fcc Cu (space group Fm-3m), orthorhombic S₈ (space group Fddd) and F₂ molecules.", "Magnetism: no moments survive from a start with parallel spins.", "Band gap (r²SCAN+D3): 1.85 eV, direct, at Γ."]}, "run_times": {"this_calculation": ["r²SCAN+D3 single point, 2 runs (8 atoms): 6 s (64 k-points, spin-polarised) and 7 s (256 k-points) on 4 vCPUs (AMD EPYC).", "r²SCAN+D3 relaxation (8 atoms, 64 k-points, 6 steps): 7 s on 4 vCPUs (AMD EPYC).", "r²SCAN+D3 single point with band energies, 2 runs (8 atoms, 64 k-points): 5 s (bands at 3 k-points) and 11 s (bands at 63 k-points) on 4 vCPUs (AMD EPYC).", "s-dftd3, D3 dispersion energies at several volumes (8 atoms): 1 s on 4 vCPUs (Intel Xeon).", "Together these used 2.5 vCPU-minutes."]}}